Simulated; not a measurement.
{"material": "P-62m TaN(10-11) on I4/mcm CuAl₂(101)", "family": "joints between two conductors", "design": {"substrate": "CuAl2", "film": "TaN", "fit": 1}, "method": "One abrupt interface between two stoichiometric slabs in vacuum, at 0 K, with the film strained to the substrate. Indices are on the axes of each space group's standard setting. Each crystal was relaxed beforehand in r²SCAN+rVV10 in VASP. The learned potential PET-MAD ranked its faces and endings, and with D3 chose the arrangement, and but for magnetic metals and some other magnets set the film's thinning and inner displacements and each slab's far face, which DFT holds as they are. r²SCAN+rVV10 in our DFT code (PAW, 480 eV, dipole correction) relaxed up to 6 Å on each side of the interface, and the same atoms of each slab alone, for up to three pairs of endings. The values are those of the pair with the highest work of separation less the cost of its two cuts, which is the potential's less what the bare slabs gain in DFT.", "check_against_measurements": {"summary": "The works were compared with published values for 30 pairs. The 6 pairs of solid elements, whose values rest on estimated surface energies, were 0.27 J/m² off (root mean square), but the 24 of a metal on a carbide, nitride or boride, mostly measured as liquid drops and then raised by 28% (the median by which the solid metals' calculated surface energies exceed their liquids' measured surface tensions), were 1.3 J/m² too high on average, and their differences hardly beat predicting none (1.15 against 1.26 J/m²). The work functions of 41 faces, nearly all of elements, were 0.31 eV off, and 0.11 eV too low on average. Works between other compounds, and the distance, are unchecked. About a fifth of the library was added after this comparison: most of its magnets, ordered alloys and semimetals, every crystal of over 24 atoms, and those with Pr, Nd or a noble gas.", "properties": {"work of separation": {"bar": "missed, with an error in a change of 1.18 J/m², against a bar of 0.45 and 1.44 for predicting no change", "least_change_taken_as_resolved": "1.45 J/m²"}, "contact potential": {"bar": "missed, with an error in a change of 0.41 eV, against a bar of 0.30 and 0.82 for predicting no change", "least_change_taken_as_resolved": "0.45 eV"}}}, "warnings": ["Nothing tests how far the two crystals would react in time, or whether this interface could be grown. Other faces, endings or oxygen contents can give very different values."], "substrate": {"formula": "CuAl2", "space_group": "I4/mcm", "lattice_lengths_A": [5.99, 5.99, 4.791], "face": "(101)", "cells_in_the_ending": 1, "outer_planes_before_relaxing": "Al, Cu at 0.3 Å, Al at 0.7 Å, Al at 1.9 Å", "on_the_relaxed_bare_face": "each element's outermost atom lies at a depth of 0.0 Å for Al and 0.3 Å for Cu", "bare_work_function_eV": 4.68}, "film": {"formula": "TaN", "space_group": "P-62m", "lattice_lengths_A": [5.193, 5.193, 2.905], "face": "(10-11)", "cells_in_the_ending": 1, "outer_planes_before_relaxing": "N, Ta at 0.6 Å, TaN at 1.0 Å, Ta at 1.4 Å", "on_the_relaxed_bare_face": "each element's outermost atom lies at a depth of 0.0 Å for N and 0.5 Å for Ta", "note": "The lattice lengths are the unstrained crystal's, and the bare levels the strained film's.", "bare_work_function_eV": 4.03}, "fit": "4 cells of TaN(10-11) on 5 of CuAl₂(101), with [01-1-1] along [1-3-1], in 114.9 Å² and 225 atoms; the film is strained by +3.4% and −0.1% in the plane and −0.7% along its normal", "values": {"work_of_separation_J_per_m2": 2.57, "shortest_distance_across_A": 1.89, "contact_potential_eV": -0.65}, "standard_errors": {}, "definitions": {"work_of_separation_J_per_m2": "The energy to part the interface into two relaxed slabs, with the film still strained.", "shortest_distance_across_A": "The shortest distance between an atom of the substrate and one of the film.", "contact_potential_eV": "The film's work function less the substrate's, on the bare faces that join."}, "search": ["the learned potential PET-MAD, with D3's dispersion, relaxed 32 placings, and has a work of separation of 2.68 J/m² for this one", "CuAl₂ ends, before relaxing and in one cell of its face, in Al, Cu at 0.3 Å, Al at 0.7 Å, Al at 1.9 Å", "TaN ends, before relaxing and in one cell of its face, in N, Ta at 0.6 Å, TaN at 1.0 Å, Ta at 1.4 Å"], "other_endings": [], "bonding": "shortest distance across 1.89 Å (N–Al, the film's atom first); contacts within 1.17 times their covalent radii and 0.7 Å of both atoms' shortest: N–Al 6.1 per nm² at 1.89–2.06 Å, Ta–Cu 11.3 per nm² at 2.59–3.37 Å, Ta–Al 7.8 per nm² at 2.72–3.32 Å", "structure": {"cell_A": [[-8.553, 4.721, 0.0], [-7.225, -9.442, 0.0], [0.0, 0.0, 38.4]], "symbols": "Al Cu Al Al Cu Al Al Cu Al Al Cu Al Al Cu Al Al Cu Al Al Cu Al Al Cu Al Al Cu Al Al Cu Al Al Cu Al Al Cu Al Al Cu Al Al Cu Al Al Cu Al Al Cu Al Al Cu Al Al Cu Al Al Cu Al Al Cu Al Al Cu Al Al Cu Al Al Cu Al Al Cu Al Al Cu Al Al Cu Al Al Cu Al Al Cu Al Al Cu Al Al Cu Al Al Cu Al Al Cu Al Al Cu Al Al Cu Al Al Cu Al N Ta Ta N Ta N N Ta Ta N Ta N N Ta Ta N Ta N N Ta Ta N Ta N N Ta Ta N Ta N N Ta Ta N Ta N N Ta Ta N Ta N N Ta Ta N Ta N N Ta Ta N Ta N N Ta Ta N Ta N N Ta Ta N Ta N N Ta Ta N Ta N N Ta Ta N Ta N N Ta Ta N Ta N N Ta Ta N Ta N N Ta Ta N Ta N N Ta Ta N Ta N N Ta Ta N Ta N N Ta Ta N Ta N N Ta Ta N Ta N", "substrate_atoms": 105, "positions_from_the_learned_potential_A": [[-8.77, -0.97, 7.05], [-9.14, -3.36, 7.24], [-6.68, -2.74, 7.62], [-6.76, -0.26, 8.81], [-10.4, -4.36, 9.17], [-9.21, -2.16, 9.52], [-6.83, -2.77, 10.68], [-5.58, -0.56, 11.04], [-9.19, -4.61, 11.36], [-9.22, -2.19, 12.55], [-6.78, -1.5, 12.89], [-6.7, -4.03, 13.23], [-9.23, -4.65, 14.38], [-7.99, -2.45, 14.72], [-5.53, -1.71, 15.03], [-6.69, -4.03, 16.18], [-9.19, -3.47, 16.56], [-8.04, -1.14, 16.81], [-5.64, -1.68, 17.85], [-10.34, -4.21, 18.56], [-7.88, -3.41, 18.63], [-7.59, 3.75, 7.05], [-7.96, 1.37, 7.24], [-5.5, 1.98, 7.62], [-12.8, -4.98, 8.81], [-9.22, 0.36, 9.17], [-8.03, 2.56, 9.52], [-5.65, 1.95, 10.68], [-11.62, -5.28, 11.04], [-8.01, 0.11, 11.36], [-8.04, 2.53, 12.55], [-12.83, -6.22, 12.89], [-5.52, 0.7, 13.23], [-8.04, 0.12, 14.38], [-6.8, 2.31, 14.82], [-11.58, -6.41, 15.09], [-5.52, 0.7, 16.22], [-8.13, 1.35, 16.62], [-6.92, 3.51, 17.21], [-11.71, -6.47, 18.19], [-9.36, 0.18, 18.52], [-6.77, 0.78, 18.56], [-3.91, -0.97, 7.05], [-4.27, -3.36, 7.24], [-10.37, 1.98, 7.62], [-1.89, -0.26, 8.81], [-5.53, -4.36, 9.17], [-4.34, -2.16, 9.52], [-10.52, 1.95, 10.68], [-0.71, -0.56, 11.04], [-4.32, -4.61, 11.36], [-4.35, -2.19, 12.55], [-1.92, -1.5, 12.89], [-10.39, 0.7, 13.23], [-4.35, -4.62, 14.31], [-3.08, -2.4, 14.68], [-9.22, 3.03, 15.09], [-10.44, 0.65, 16.21], [-4.24, -3.3, 16.46], [-2.96, -1.1, 16.81], [-9.45, 2.78, 18.44], [-5.45, -4.01, 18.36], [-3.08, -3.71, 18.7], [-9.95, -5.69, 7.05], [-3.09, 1.37, 7.24], [-7.86, -7.47, 7.62], [-7.94, -4.98, 8.81], [-4.35, 0.36, 9.17], [-10.39, -6.88, 9.52], [-8.01, -7.49, 10.68], [-6.76, -5.28, 11.04], [-3.14, 0.11, 11.36], [-10.4, -6.91, 12.55], [-7.96, -6.22, 12.89], [-7.88, -8.75, 13.23], [-3.16, 0.16, 14.38], [-9.12, -7.14, 14.84], [-6.71, -6.53, 15.14], [-7.9, -8.77, 16.4], [-3.17, 1.43, 16.68], [-9.06, -5.89, 17.23], [-6.53, -6.27, 18.16], [-4.33, 0.2, 18.48], [-9.32, -8.2, 18.81], [-5.09, -5.69, 7.05], [-14.0, -3.36, 7.24], [-11.55, -2.74, 7.62], [-11.63, -0.26, 8.81], [-15.26, -4.36, 9.17], [-5.52, -6.88, 9.52], [-11.7, -2.77, 10.68], [-10.44, -0.56, 11.04], [-14.05, -4.61, 11.36], [-5.53, -6.91, 12.55], [-11.65, -1.5, 12.89], [-11.57, -4.03, 13.23], [-14.11, -4.65, 14.55], [-12.88, -2.5, 14.76], [-10.45, -1.85, 15.04], [-11.71, -4.11, 16.47], [-14.09, -3.39, 16.84], [-12.9, -1.05, 16.76], [-10.55, -1.81, 17.75], [-15.51, -4.45, 18.78], [-12.74, -2.85, 18.98], [-8.88, -8.16, 31.35], [-7.85, -6.58, 30.76], [-7.05, -3.15, 30.5], [-8.18, -1.48, 30.58], [-10.27, -4.77, 30.13], [-8.0, -4.76, 29.62], [-7.53, -7.54, 29.01], [-6.35, -5.8, 28.49], [-9.37, -7.24, 28.11], [-10.31, -5.42, 28.1], [-8.71, -4.0, 27.71], [-6.57, -4.11, 27.15], [-8.57, -2.12, 26.61], [-10.99, -5.09, 26.08], [-7.9, -6.54, 25.68], [-8.85, -4.72, 25.67], [-7.28, -3.28, 25.29], [-8.76, -8.12, 24.73], [-7.13, -1.4, 24.19], [-9.56, -4.4, 23.66], [-6.46, -5.83, 23.27], [-7.42, -4.02, 23.3], [-9.46, -7.31, 22.82], [-7.34, -7.4, 22.3], [-9.34, -5.43, 21.76], [-8.06, -3.68, 21.32], [-7.59, -0.43, 20.83], [-9.59, -8.03, 20.79], [-7.98, -6.52, 20.46], [-8.35, -2.12, 20.01], [-5.26, -3.44, 31.35], [-4.24, -1.85, 30.76], [-3.43, 1.57, 30.5], [-11.79, -6.21, 30.58], [-6.65, -0.05, 30.13], [-4.39, -0.04, 29.62], [-3.92, -2.82, 29.01], [-2.74, -1.08, 28.49], [-5.75, -2.52, 28.11], [-6.7, -0.7, 28.1], [-5.09, 0.72, 27.71], [-2.96, 0.61, 27.15], [-4.96, 2.6, 26.61], [-7.38, -0.37, 26.08], [-4.29, -1.82, 25.68], [-5.24, 0.0, 25.67], [-3.67, 1.43, 25.26], [-5.12, -3.4, 24.75], [-10.75, -6.14, 24.18], [-5.94, 0.34, 23.62], [-2.86, -1.11, 23.24], [-3.82, 0.7, 23.2], [-5.82, -2.56, 22.9], [-3.69, -2.7, 22.31], [-5.73, -0.68, 21.71], [-4.49, 1.08, 21.15], [-11.17, -5.06, 20.87], [-5.99, -3.3, 20.97], [-4.44, -1.9, 20.46], [-12.07, -6.61, 20.04], [-11.35, -3.44, 31.35], [-10.32, -1.85, 30.76], [-9.52, 1.57, 30.5], [-2.1, -1.48, 30.58], [-4.18, -4.77, 30.13], [-10.47, -0.04, 29.62], [-10.0, -2.82, 29.01], [-8.82, -1.08, 28.49], [-11.84, -2.52, 28.11], [-4.23, -5.42, 28.1], [-11.18, 0.72, 27.71], [-9.04, 0.61, 27.15], [-2.49, -2.12, 26.61], [-4.91, -5.09, 26.08], [-10.37, -1.82, 25.68], [-11.32, 0.0, 25.67], [-9.75, 1.44, 25.28], [-11.22, -3.4, 24.73], [-9.61, 3.32, 24.2], [-3.46, -4.39, 23.65], [-8.94, -1.12, 23.26], [-9.89, 0.7, 23.27], [-11.93, -2.57, 22.85], [-9.81, -2.72, 22.32], [-11.78, -0.7, 21.77], [-10.5, 1.02, 21.24], [-1.49, -0.49, 20.83], [-12.15, -3.26, 20.82], [-10.44, -1.84, 20.46], [-2.35, -2.13, 19.85], [-7.73, 1.28, 31.35], [-6.71, 2.87, 30.76], [-13.13, -3.15, 30.5], [-5.71, -6.21, 30.58], [-0.57, -0.05, 30.13], [-14.08, -4.76, 29.62], [-6.39, 1.9, 29.01], [-12.43, -5.8, 28.49], [-8.22, 2.2, 28.11], [-0.62, -0.7, 28.1], [-14.79, -4.0, 27.71], [-12.66, -4.11, 27.15], [-6.1, -6.84, 26.61], [-1.3, -0.37, 26.08], [-6.76, 2.9, 25.68], [-14.93, -4.72, 25.67], [-13.37, -3.28, 25.28], [-7.59, 1.32, 24.74], [-13.21, -1.4, 24.19], [-7.1, -9.1, 23.65], [-12.56, -5.82, 23.26], [-13.53, -4.01, 23.25], [-8.3, 2.15, 22.88], [-6.17, 2.05, 22.29], [-8.22, 4.02, 21.78], [-14.23, -3.66, 21.26], [-5.02, -5.05, 20.82], [-8.46, 1.43, 20.93], [-6.94, 2.91, 20.43], [-5.87, -6.71, 19.95]], "relaxed_positions_A": [[-8.77, -0.97, 7.05], [-9.14, -3.36, 7.24], [-6.68, -2.74, 7.62], [-6.76, -0.26, 8.81], [-10.4, -4.36, 9.17], [-9.21, -2.16, 9.52], [-6.83, -2.77, 10.68], [-5.58, -0.56, 11.04], [-9.19, -4.61, 11.36], [-9.22, -2.19, 12.55], [-6.78, -1.5, 12.89], [-6.7, -4.03, 13.23], [-9.24, -4.66, 14.37], [-7.99, -2.45, 14.71], [-5.54, -1.72, 15.06], [-6.73, -4.05, 16.2], [-9.19, -3.46, 16.52], [-7.99, -1.11, 16.81], [-5.62, -1.7, 17.87], [-10.36, -4.21, 18.56], [-7.96, -3.31, 18.62], [-7.59, 3.75, 7.05], [-7.96, 1.37, 7.24], [-5.5, 1.98, 7.62], [-12.8, -4.98, 8.81], [-9.22, 0.36, 9.17], [-8.03, 2.56, 9.52], [-5.65, 1.95, 10.68], [-11.62, -5.28, 11.04], [-8.01, 0.11, 11.36], [-8.04, 2.53, 12.55], [-12.83, -6.22, 12.89], [-5.52, 0.7, 13.23], [-8.06, 0.12, 14.39], [-6.8, 2.3, 14.83], [-11.59, -6.46, 15.1], [-5.51, 0.7, 16.27], [-8.13, 1.36, 16.65], [-6.9, 3.49, 17.22], [-11.69, -6.49, 18.23], [-9.31, 0.19, 18.6], [-6.74, 0.83, 18.58], [-3.91, -0.97, 7.05], [-4.27, -3.36, 7.24], [-10.37, 1.98, 7.62], [-1.89, -0.26, 8.81], [-5.53, -4.36, 9.17], [-4.34, -2.16, 9.52], [-10.52, 1.95, 10.68], [-0.71, -0.56, 11.04], [-4.32, -4.61, 11.36], [-4.35, -2.19, 12.55], [-1.92, -1.5, 12.89], [-10.39, 0.7, 13.23], [-4.37, -4.63, 14.34], [-3.1, -2.41, 14.71], [-9.24, 2.99, 15.1], [-10.45, 0.7, 16.32], [-4.26, -3.35, 16.53], [-2.97, -1.13, 16.88], [-9.55, 2.77, 18.49], [-5.59, -4.07, 18.39], [-3.22, -4.37, 18.78], [-9.95, -5.69, 7.05], [-3.09, 1.37, 7.24], [-7.86, -7.47, 7.62], [-7.94, -4.98, 8.81], [-4.35, 0.36, 9.17], [-10.39, -6.88, 9.52], [-8.01, -7.49, 10.68], [-6.76, -5.28, 11.04], [-3.14, 0.11, 11.36], [-10.4, -6.91, 12.55], [-7.96, -6.22, 12.89], [-7.88, -8.75, 13.23], [-3.15, 0.13, 14.41], [-9.13, -7.16, 14.83], [-6.72, -6.56, 15.12], [-7.9, -8.84, 16.42], [-3.15, 1.41, 16.7], [-9.1, -5.86, 17.13], [-6.6, -6.38, 18.16], [-4.29, 0.21, 18.56], [-9.25, -8.15, 18.82], [-5.09, -5.69, 7.05], [-14.0, -3.36, 7.24], [-11.55, -2.74, 7.62], [-11.63, -0.26, 8.81], [-15.26, -4.36, 9.17], [-5.52, -6.88, 9.52], [-11.7, -2.77, 10.68], [-10.44, -0.56, 11.04], [-14.05, -4.61, 11.36], [-5.53, -6.91, 12.55], [-11.65, -1.5, 12.89], [-11.57, -4.03, 13.23], [-14.09, -4.66, 14.54], [-12.88, -2.51, 14.75], [-10.44, -1.77, 15.04], [-11.7, -4.13, 16.44], [-14.07, -3.41, 16.84], [-12.93, -1.1, 16.76], [-10.5, -1.84, 17.74], [-15.45, -4.5, 18.84], [-12.71, -2.82, 19.04], [-8.82, -8.11, 31.4], [-7.79, -6.53, 30.81], [-6.99, -3.1, 30.54], [-8.12, -1.43, 30.62], [-10.21, -4.72, 30.18], [-7.94, -4.71, 29.66], [-7.47, -7.49, 29.05], [-6.29, -5.75, 28.54], [-9.31, -7.19, 28.16], [-10.25, -5.37, 28.14], [-8.65, -3.95, 27.76], [-6.52, -4.06, 27.2], [-8.52, -2.07, 26.66], [-10.94, -5.04, 26.13], [-7.85, -6.49, 25.73], [-8.79, -4.67, 25.72], [-7.21, -3.23, 25.33], [-8.71, -8.07, 24.77], [-7.07, -1.35, 24.24], [-9.51, -4.34, 23.7], [-6.41, -5.8, 23.33], [-7.36, -3.96, 23.35], [-9.41, -7.25, 22.88], [-7.27, -7.38, 22.38], [-9.28, -5.36, 21.81], [-7.99, -3.64, 21.36], [-7.53, -0.37, 20.89], [-9.54, -7.94, 20.84], [-7.89, -6.49, 20.55], [-8.3, -2.08, 20.08], [-5.21, -3.39, 31.4], [-4.18, -1.8, 30.81], [-3.38, 1.62, 30.54], [-11.73, -6.16, 30.62], [-6.6, 0.0, 30.18], [-4.33, 0.01, 29.66], [-3.86, -2.77, 29.05], [-2.68, -1.03, 28.54], [-5.7, -2.47, 28.16], [-6.64, -0.65, 28.14], [-5.04, 0.77, 27.76], [-2.91, 0.66, 27.2], [-4.9, 2.65, 26.66], [-7.32, -0.32, 26.13], [-4.23, -1.77, 25.73], [-5.18, 0.05, 25.72], [-3.62, 1.49, 25.31], [-5.07, -3.36, 24.79], [-10.69, -6.08, 24.24], [-5.88, 0.38, 23.66], [-2.8, -1.06, 23.31], [-3.77, 0.77, 23.27], [-5.74, -2.52, 22.92], [-3.62, -2.65, 22.37], [-5.65, -0.65, 21.75], [-4.44, 1.12, 21.22], [-11.13, -5.04, 20.9], [-5.9, -3.27, 20.99], [-4.31, -1.89, 20.46], [-12.03, -6.62, 20.08], [-11.29, -3.39, 31.4], [-10.26, -1.8, 30.81], [-9.46, 1.62, 30.54], [-2.04, -1.43, 30.62], [-4.13, -4.72, 30.18], [-10.41, 0.01, 29.66], [-9.94, -2.77, 29.05], [-8.76, -1.03, 28.54], [-11.78, -2.47, 28.16], [-4.17, -5.37, 28.14], [-11.12, 0.77, 27.76], [-8.99, 0.66, 27.2], [-2.43, -2.07, 26.66], [-4.85, -5.04, 26.13], [-10.32, -1.77, 25.73], [-11.26, 0.05, 25.72], [-9.69, 1.49, 25.33], [-11.16, -3.36, 24.78], [-9.54, 3.37, 24.26], [-3.41, -4.34, 23.69], [-8.89, -1.08, 23.32], [-9.84, 0.76, 23.32], [-11.87, -2.53, 22.9], [-9.74, -2.68, 22.38], [-11.71, -0.65, 21.84], [-10.47, 1.11, 21.27], [-1.38, -0.37, 20.92], [-12.08, -3.23, 20.89], [-10.38, -1.81, 20.49], [-2.24, -1.98, 20.03], [-7.68, 1.33, 31.4], [-6.65, 2.92, 30.81], [-13.07, -3.1, 30.54], [-5.65, -6.16, 30.62], [-0.51, 0.0, 30.18], [-14.02, -4.71, 29.66], [-6.33, 1.95, 29.05], [-12.38, -5.75, 28.54], [-8.17, 2.25, 28.16], [-0.56, -0.65, 28.14], [-14.73, -3.95, 27.76], [-12.6, -4.06, 27.2], [-6.05, -6.79, 26.66], [-1.24, -0.32, 26.13], [-6.7, 2.95, 25.73], [-14.87, -4.67, 25.72], [-13.3, -3.23, 25.33], [-7.54, 1.35, 24.79], [-13.15, -1.36, 24.25], [-7.04, -9.06, 23.71], [-12.51, -5.79, 23.32], [-13.46, -3.95, 23.33], [-8.24, 2.18, 22.92], [-6.12, 2.07, 22.34], [-8.14, 4.06, 21.88], [-14.17, -3.63, 21.33], [-4.97, -5.06, 20.88], [-8.41, 1.5, 20.98], [-6.87, 2.96, 20.5], [-5.81, -6.74, 19.97]], "largest_force_eV_per_A": 0.061}, "run_times": ["structure search with the learned potential PET-MAD and D3 (225 atoms): 520 s on 16 vCPUs (AMD EPYC).", "r²SCAN+rVV10 relaxation of a slab in our DFT code, 3 runs (105 to 225 atoms): 166 to 1,125 s each on 16 vCPUs (Intel Xeon).", "r²SCAN+rVV10 single point of a slab in our DFT code (225 atoms): 391 s on 60 vCPUs (Intel Xeon).", "r²SCAN+rVV10 single point of a slab in our DFT code, 2 runs (105 to 120 atoms): 133 to 153 s each on 16 vCPUs (Intel Xeon)."]}